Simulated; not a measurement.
{"material": "amorphous Si₆₄N₁₈C₁₀H₈ at 2.535 g/cm³", "nominal_atomic_percent": {"C": 10.0, "H": 8.0, "N": 18.0, "Si": 64.0}, "how_its_cells_were_made": "Learned potentials (NEPs) cooled 6 melts of about 107 atoms (starting temperature 3400 to 3600 K) at 7.4 to 31 K/ps, at the stated density. Of several coolings of each, the amorphous one of lowest energy was annealed by the learned potential PET-MAD. The amorphous ones were 2 from NEP89 and 4 from the NEP fitted to PBEsol. VASP, in r²SCAN+rVV10 without spin, then relaxed each glass's atoms at 0 K. Springs hindered gas molecules from forming while it was hot. The density is an input. So fast a quench leaves far more dangling bonds than a real film has, and the composition may really crystallise or unmix.", "cell": "Number 5 of 6. One cell's values scatter about the glass's.", "atoms_in_the_cell": {"C": 11, "H": 8, "N": 20, "Si": 69}, "structure": {"method": "A learned potential's quench, last relaxed in r²SCAN+rVV10 by our DFT code.", "cubic_cell_side_angstrom": 11.56, "positions_angstrom": {"C": [[3.86, 1.21, 10.89], [11.18, 0.33, 6.96], [10.61, 10.76, 6.09], [9.01, 10.74, 6.01], [7.16, 3.84, 9.17], [3.89, 0.65, 5.32], [5.54, 2.33, 1.82], [5.78, 1.34, 2.73], [5.83, 3.15, 9.32], [7.14, 4.68, 0.58], [9.17, 10.76, 9.03]], "H": [[11.19, 1.24, 6.34], [8.02, 1.35, 10.41], [3.04, 1.35, 5.3], [0.29, 3.89, 10.15], [11.01, 10.92, 5.08], [10.62, 6.18, 10.07], [10.3, 2.66, 5.23], [11.07, 2.62, 1.64]], "N": [[9.91, 0.72, 0.74], [8.4, 11.33, 2.98], [6.55, 4.11, 3.72], [6.35, 0.19, 6.67], [10.76, 1.49, 9.67], [6.19, 11.5, 9.38], [10.02, 3.86, 8.38], [4.31, 10.03, 7.55], [8.66, 1.67, 7.55], [8.31, 2.5, 2.21], [9.89, 9.49, 1.6], [7.71, 10.73, 0.19], [5.64, 2.97, 6.31], [9.51, 3.3, 11.2], [4.19, 1.39, 8.03], [9.76, 8.36, 7.4], [7.69, 1.74, 4.88], [5.31, 6.11, 10.12], [8.05, 4.14, 6.25], [6.97, 9.19, 7.76]], "Si": [[3.94, 8.31, 7.82], [6.4, 6.88, 5.27], [6.96, 3.27, 5.22], [9.18, 6.12, 9.6], [11.29, 7.49, 4.61], [10.45, 5.61, 1.77], [2.11, 2.0, 10.39], [8.64, 9.66, 7.58], [10.26, 8.63, 0.11], [8.98, 10.95, 1.37], [8.63, 10.11, 4.27], [5.01, 6.41, 1.85], [5.05, 3.91, 7.72], [0.51, 3.92, 1.71], [6.7, 8.81, 4.09], [10.61, 3.15, 9.85], [6.95, 7.77, 2.07], [11.29, 0.48, 11.13], [2.5, 1.49, 2.48], [7.6, 1.25, 3.25], [5.06, 1.35, 6.52], [5.39, 5.05, 11.49], [7.95, 0.72, 6.27], [10.53, 9.22, 3.23], [8.25, 6.16, 1.08], [1.99, 6.1, 10.62], [8.44, 3.38, 7.78], [7.76, 11.48, 10.16], [9.49, 6.65, 7.38], [1.59, 8.2, 7.8], [3.04, 11.04, 11.09], [1.45, 10.11, 9.32], [11.18, 8.89, 6.51], [2.53, 2.07, 8.08], [11.07, 4.9, 7.38], [2.71, 9.2, 4.69], [1.7, 7.94, 2.17], [1.39, 0.1, 7.55], [6.81, 9.22, 0.23], [4.61, 9.64, 3.42], [8.19, 4.29, 10.67], [1.14, 10.02, 3.06], [4.54, 9.25, 11.21], [3.18, 10.75, 6.35], [4.0, 7.32, 10.0], [8.29, 7.71, 10.9], [9.51, 2.31, 1.03], [2.29, 3.97, 0.11], [1.39, 11.46, 1.21], [3.02, 4.88, 4.81], [5.23, 5.32, 3.93], [8.38, 5.74, 5.59], [10.74, 10.11, 10.01], [1.44, 5.83, 8.34], [1.54, 3.34, 3.75], [6.92, 3.55, 2.03], [4.32, 0.38, 3.48], [9.96, 0.75, 8.33], [6.18, 7.62, 7.43], [2.82, 4.29, 7.17], [6.25, 5.63, 8.69], [3.86, 8.37, 1.64], [5.92, 10.6, 7.89], [10.17, 5.55, 4.1], [0.35, 7.05, 0.54], [11.26, 3.8, 5.21], [1.99, 7.02, 4.31], [5.14, 1.41, 9.52], [3.93, 2.38, 0.83]]}}, "density": {"method": "It's an input.", "g_per_cm3": 2.53}, "pressure": {"method": "The static pressure at that density, in r²SCAN+rVV10 by our DFT code.", "known_error": "It was within 1.5 GPa of VASP's in 19 films. It depends on the quench, and isn't a prediction of a deposited film's stress.", "gpa": 0.5}, "thermal_conductivity": {"method": "Calculated by the harmonic theory of Allen and Feldman, in r²SCAN+rVV10 without spin, by our plane-wave PAW DFT code. That relaxed the cell's atoms again at its volume, to 0.003 eV/Å, and found its force constants by perturbation theory, at 500 eV and the k-point (¼, ¼, ¼). They were interpolated to 4×4×4 wavevectors, with the long-ranged forces of the Born charges. A mode's diffusivity sums its couplings to the others by the heat flux, and we gave that sum's delta function a Gaussian's standard deviation of 1.3 meV, which is four spacings of the lower half of the modes. The modes have Bose–Einstein statistics, and the structure is frozen at every temperature. Anharmonicity, the long free paths of sound waves, any electrons' heat and a film's interfaces are left out.", "known_error": "It failed its check, and can read far too low. For 17 films of silicon nitride, silicon and carbon at room temperature, it gave a median 0.7 of the measured value, and 0.4 to 1.0 for eight in ten. It told them apart no better than one constant does. Hydrogenated silicon came out at a third of the measured value, and a bulk diamond-like carbon at under a tenth. Three carbon films read 0.8 to 1.5 at room temperature, and 0.4 to 0.9 at 100 K.", "cautions": ["Some of these results are doubtful; see the notes after them."], "at_300_k_w_per_m_k": 0.835, "along_x_y_and_z_at_300_k_w_per_m_k": [0.83, 0.82, 0.854], "by_temperature_w_per_m_k": {"100 K": 0.412, "150 K": 0.593, "200 K": 0.709, "250 K": 0.785, "300 K": 0.835, "400 K": 0.894, "500 K": 0.926, "600 K": 0.945}, "notes_on_the_results": {"cautions": ["In this cell, halving or doubling the Gaussian changes the value at 100 K by 14%."]}}, "dielectric_response": {"method": "Perturbation theory in r²SCAN+rVV10 by our DFT code, on a shifted 2×2×2 mesh, with the ions' part from the harmonic modes at Γ. One soft mode can dominate that part in a cell.", "known_error": "These weren't checked against measurements, and defect levels in a quenched cell's gap can inflate them. In 16 cells the electronic constant was a median 7% above that of a method in VASP, and the static one 11%.", "electronic_dielectric_constant": 11.7, "static_dielectric_constant": 14.8, "mean_born_charges_e": {"C": -1.87, "H": -0.48, "N": -3.18, "Si": 1.28}}, "run_times": ["r²SCAN+rVV10 relaxation, perturbation theory with a field and Allen–Feldman sums in our DFT code (108 atoms): 932 s on 16 vCPUs (AMD EPYC)."]}